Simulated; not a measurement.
{"what": "The passage of one Ni atom through monolayer 1T-ZrS₂ with two S vacancies, one in each face and as close as they can be.", "series": ["Metals through monolayer 1T-ZrS₂ with two S vacancies, one in each face and as close as they can be (the metal changes)", "Ni through openings in monolayer 1T-ZrS₂ (the opening changes)", "Ni through sheets with two chalcogen vacancies, one in each face and as close as they can be (the sheet changes)"], "method": "Plane-wave PAW DFT in our DFT code, with a smooth cutoff about 480 eV, Gaussian smearing of 0.01 eV, a dipole correction and a search for lower electronic states at each minimum and top. Structures, and every value that names no other method, are from r²SCAN+rVV10 on Γ alone, at its own lattice constant. The values of HSE06+rVV10, rev-vdW-DF2, RPBE are single points at those structures, and not their own minima or saddles. HSE06's rVV10 has our DFT code's own fitted damping. RPBE has no dispersion. VASP 6.6.1 repeated r²SCAN+rVV10's single points with its own PAW datasets, at 600 eV. Each value under energies includes the change that r²SCAN+rVV10 gave on a Γ-centred 3×3 k-mesh. The periodic cell is neutral, with one guest, and the sheet free-standing, with no substrate, metal film or field. Energies are static, with no zero-point or thermal terms, and with collinear spin and no spin–orbit coupling.", "search": "The learned potential PET-MAD-S 1.6 proposed the structures: it dropped the atom on up to ten spots of each face (or of one, where they're alike) and put it at 16 random places in the sheet, all within 3.4 Å of the defect's middle, and relaxed 10 ways through, of which 2 had their minima relaxed in DFT. The minima and tops given here were then relaxed in r²SCAN+rVV10, with every atom free and the cell fixed, the tops by a climbing elastic band. The atom was also dropped into the widest channel in r²SCAN+rVV10 itself. The path is the lowest over all those hops, which may be joined through copies by symmetry. Hops that looked far lower than the highest weren't climbed. No path was tried on which the atom stays behind in place of one of the sheet's, so a lower route may exist.", "lab_check": "The barriers are unchecked, as we found no measured one for a metal's passage through a known opening. Against related measurements, mostly on supported sheets or bulk crystals, r²SCAN+rVV10 missed two of our marks. Taking a top under the free atom's energy plus 0.3 eV as passable, it gave 4 of 5 reported outcomes (3 of them inferred with DFT's help), but not the only one that was blocked, Au at bilayer silica. For K on graphene it gave a binding 46% (0.46 eV) stronger, and a height just over 7% lower, than those on graphite, against marks of 25% and 7%. It met our marks on 6 bond lengths in graphene's holes (1.2% off on average; 4 are EXAFS fits of N-doped carbon powders) and on adatoms' sites and magnetism (5 of 6 right, but not Co's site).", "known_errors": "The search can miss a lower path or minimum. A second one, with other random starts and twice the effort, moved 5 of 58 random cases' barriers by over 0.1 eV: one down by 0.4 eV (53%), and four up by 8 to 14%. Another learned potential led DFT to a barrier over 0.1 eV lower in 2 of 27 (by 4 to 5%), and to such a deeper minimum in 1 of 28 (by 7% of its binding). Cells about twice as large moved 10 barriers by 0.05 eV on average (1.5% of their mean, but 45% of the smallest), and their binding energies by up to 7%, though the cases that depend most on the k-mesh weren't among them. In 4 cases VASP, on the same structures, differed by up to 0.02 eV in the barrier (at most 8%) and up to 0.13 eV in the binding energy (29% of that one).", "definitions": "A minimum counts if the guest has pulled none of the sheet's atoms from its place and lies within 4.2 Å of the defect's axis, or else only where no other was found. A landing is the lowest such one that an atom dropped from that side relaxed into, which can lie within the sheet, or at which the proposed paths stopped at over 1.9 Å from the middle on that side, if the way from there has the same top. A barrier is the path's top over that landing, so it leaves out the energy to get away again afterwards. The binding energy is the free atom's and the empty sheet's, less that of the deepest minimum that counts, which needn't lie on the path. A height is over the sheet's middle plane, as that lies about the atom. The solid metal is fcc Ni.", "empty_sheet": {"cell": "Zr16S30", "unstrained_lattice_constant_A": 3.678, "faces_are_alike": true, "widest_straight_channel_radius_to_the_nuclei_A": 2.24, "cell_moment_muB": {"r²SCAN+rVV10": 2.0, "HSE06+rVV10": 2.0, "rev-vdW-DF2": 2.0, "RPBE": 2.0, "r²SCAN+rVV10 in VASP": 2.0}, "about_the_moments": "On the finer k-mesh r²SCAN+rVV10 gives the cell 2.22 μB, so these moments, and the splitting of any levels, come partly from the coarser one.", "highest_filled_and_lowest_empty_level_from_the_upper_vacuum_eV": {"r²SCAN+rVV10": [-5.22, -5.12], "HSE06+rVV10": [-5.25, -4.98]}, "about": "This is the lowest form that was found from starts near the plain cut. One whose atoms have hopped to other sites could be lower.", "largest_move_as_the_opening_relaxed_A": 0.41}, "free_atom_moment_muB": {"r²SCAN+rVV10": 2.0, "HSE06+rVV10": 2.0, "rev-vdW-DF2": 2.0, "RPBE": 2.0, "r²SCAN+rVV10 in VASP": 2.0}, "energies": {"barrier_from_above_eV": {"r²SCAN+rVV10": 1.59, "HSE06+rVV10": 1.52, "rev-vdW-DF2": 1.3, "RPBE": 1.45, "r²SCAN+rVV10 in VASP": 1.59}, "binding_energy_eV": {"r²SCAN+rVV10": 5.07, "HSE06+rVV10": 4.1, "rev-vdW-DF2": 5.13, "RPBE": 4.32, "r²SCAN+rVV10 in VASP": 5.1}, "top_over_the_free_atom_eV": {"r²SCAN+rVV10": -3.48, "HSE06+rVV10": -2.58, "rev-vdW-DF2": -3.83, "RPBE": -2.88, "r²SCAN+rVV10 in VASP": -3.51}, "deepest_minimum_over_the_solid_metal_eV": {"r²SCAN+rVV10": -0.22}, "top_over_the_solid_metal_eV": {"r²SCAN+rVV10": 1.37}, "deepest_minimum_over_an_adatom_on_the_perfect_sheet_eV": {"r²SCAN+rVV10": -0.56, "HSE06+rVV10": -0.52, "rev-vdW-DF2": -0.41, "RPBE": -0.36}, "top_over_an_adatom_on_the_perfect_sheet_eV": {"r²SCAN+rVV10": 1.03, "HSE06+rVV10": 1.0, "rev-vdW-DF2": 0.89, "RPBE": 1.09}}, "agreement": {"barrier_from_above": "The 4 functionals span 0.29 eV (18% of r²SCAN+rVV10's value), and agree on the sign.", "binding_energy": "The 4 functionals span 1.03 eV (20% of r²SCAN+rVV10's value), and agree on the sign.", "top_over_the_free_atom": "The 4 functionals span 1.25 eV (36% of r²SCAN+rVV10's value), and agree on the sign."}, "rates": {"about": "log₁₀ of the passages a second of an atom at the upper landing, by Arrhenius's law with an assumed, and not calculated, attempt frequency of 10¹³ per second. It leaves out getting away on the far side, and the atom's leaving by easier ways.", "at_100_C": {"r²SCAN+rVV10": -8.5, "HSE06+rVV10": -7.5, "rev-vdW-DF2": -4.6, "RPBE": -6.6, "spread_in_decades": 3.9}, "at_400_C": {"r²SCAN+rVV10": 1.1, "HSE06+rVV10": 1.6, "rev-vdW-DF2": 3.3, "RPBE": 2.1, "spread_in_decades": 2.2}}, "landing_from_above": {"height_A": 1.02, "nearest_neighbours_A": {"S": [2.21, 2.21], "Zr": [2.55, 2.55, 2.64]}, "guest_hirshfeld_moment_muB": 0.02, "guest_bader_charge_e": -0.56, "largest_move_of_a_sheet_atom_A": 0.15, "cell_moment_muB": {"r²SCAN+rVV10": 2.0, "HSE06+rVV10": 2.0, "rev-vdW-DF2": 2.0, "RPBE": 2.0, "r²SCAN+rVV10 in VASP": 2.0}, "about_the_moments": "On the finer k-mesh r²SCAN+rVV10 gives the cell 0.0 μB, so these moments, and the splitting of any levels, come partly from the coarser one.", "highest_filled_and_lowest_empty_level_from_the_upper_vacuum_eV": {"r²SCAN+rVV10": [-5.26, -5.13], "HSE06+rVV10": [-5.3, -4.99]}}, "top_of_the_path": {"height_A": -0.49, "nearest_neighbours_A": {"Zr": [2.43, 2.44, 2.55]}, "guest_hirshfeld_moment_muB": 0.0, "guest_bader_charge_e": -0.64, "largest_move_of_a_sheet_atom_A": 0.12, "cell_moment_muB": {"r²SCAN+rVV10": 2.0, "HSE06+rVV10": 2.0, "rev-vdW-DF2": 2.0, "RPBE": 2.0, "r²SCAN+rVV10 in VASP": 2.0}, "about_the_moments": "On the finer k-mesh r²SCAN+rVV10 gives the cell 1.55 μB, so these moments, and the splitting of any levels, come partly from the coarser one.", "highest_filled_and_lowest_empty_level_from_the_upper_vacuum_eV": {"r²SCAN+rVV10": [-5.32, -5.18], "HSE06+rVV10": [-5.37, -5.03]}, "energy_of_bending_the_sheet_alone_eV": 0.18}, "path": {"about": "From above to below, in r²SCAN+rVV10, without the finer mesh. Energies count from the landing from above, and the images' include the smearing's entropy.", "steps": [{"minimum_eV": 0.0, "height_A": 1.02, "nearest_neighbours_A": {"S": [2.21, 2.21], "Zr": [2.55, 2.55, 2.64]}}, {"hop": "climbed", "top_eV": 1.53, "images_height_A": [1.02, 0.44, -0.49, -1.19, -1.27, -1.16, -1.01, -1.02], "images_eV": [0.0, 0.45, 1.53, 0.96, 0.86, 0.71, 0.13, 0.0], "images_cell_moment_muB": [2.0, 2.0, 2.0, 2.0, 2.0, 2.0, 2.0, 2.0]}, {"minimum_eV": 0.0, "height_A": -1.02, "nearest_neighbours_A": {"S": [2.21, 2.21], "Zr": [2.55, 2.55, 2.64]}}], "crosses_this_far_from_the_axis_A": 1.0}, "structures": {"about": "Cartesian positions in Å, from r²SCAN+rVV10, of the guest and of 24 of the sheet's atoms about its way.", "cell": [[14.714, 0.0, 0.0], [-7.357, 12.742, 0.0], [0.0, 0.0, 17.0]], "empty": ["Zr -1.08 1.88 0.00", "Zr -2.81 4.87 0.00", "S -0.90 3.76 1.49", "S -2.80 2.66 -1.49", "Zr 2.81 -4.87 0.00", "Zr 1.08 -1.88 0.00", "S 2.80 -2.66 1.49", "S 0.90 -3.76 -1.49", "Zr 3.03 1.75 -0.27", "S 4.54 0.57 1.35", "S 2.62 -0.50 -1.39", "Zr 0.93 4.80 -0.05", "S 2.76 3.65 1.35", "S 0.88 2.52 -1.39", "Zr 4.62 -1.59 -0.05", "S -4.75 -2.74 1.58", "Zr -4.62 1.59 0.05", "S -2.62 0.50 1.38", "S -4.54 -0.57 -1.35", "S -4.58 3.71 1.49", "Zr -0.93 -4.80 0.05", "Zr -3.03 -1.75 0.27", "S -0.88 -2.52 1.39", "S -2.76 -3.65 -1.35"], "landing_from_above": ["Ni -0.80 -0.46 1.04", "Zr -1.01 1.82 -0.07", "Zr -2.80 4.84 0.00", "S -0.89 3.71 1.45", "S -2.85 2.66 -1.48", "Zr 2.79 -4.85 0.00", "Zr 1.07 -1.79 -0.07", "S 2.77 -2.63 1.45", "S 0.88 -3.80 -1.48", "Zr 2.98 1.72 -0.28", "S 4.51 0.56 1.34", "S 2.68 -0.52 -1.47", "Zr 0.93 4.81 -0.06", "S 2.75 3.63 1.34", "S 0.89 2.58 -1.47", "Zr 4.63 -1.60 -0.06", "S -4.71 -2.72 1.56", "Zr -4.57 1.59 0.09", "S -2.70 0.56 1.49", "S -4.54 -0.55 -1.36", "S -4.57 3.74 1.50", "Zr -0.91 -4.76 0.09", "Zr -2.97 -1.72 0.20", "S -0.86 -2.62 1.49", "S -2.75 -3.66 -1.36"], "top_of_the_path": ["Ni -0.88 -0.51 -0.50", "Zr -1.10 1.89 -0.12", "Zr -2.80 4.87 0.03", "S -0.89 3.76 1.47", "S -2.88 2.71 -1.53", "Zr 2.81 -4.86 0.03", "Zr 1.08 -1.89 -0.12", "S 2.81 -2.65 1.47", "S 0.91 -3.85 -1.53", "Zr 3.02 1.74 -0.31", "S 4.51 0.58 1.35", "S 2.70 -0.51 -1.45", "Zr 0.92 4.79 -0.03", "S 2.76 3.62 1.35", "S 0.91 2.59 -1.45", "Zr 4.61 -1.60 -0.03", "S -4.76 -2.75 1.60", "Zr -4.61 1.59 0.04", "S -2.67 0.57 1.38", "S -4.56 -0.58 -1.35", "S -4.58 3.71 1.49", "Zr -0.93 -4.79 0.04", "Zr -2.99 -1.73 0.26", "S -0.85 -2.60 1.38", "S -2.79 -3.66 -1.35"]}, "run_times": ["relaxation with r²SCAN+rVV10 in our DFT code (3 atoms): 7 s on 8 vCPUs (AMD EPYC).", "starting structures, relaxed by the learned potential PET-MAD-S 1.6 (46 atoms): 48 s on 4 vCPUs (AMD EPYC).", "r²SCAN+rVV10 relaxations in our DFT code, with searches for lower electronic states, 23 runs (46 to 47 atoms): 164 to 525 s each on 16 vCPUs (AMD EPYC, Intel Xeon).", "a search for resting places and paths, by the learned potential PET-MAD-S 1.6 (47 atoms): 618 s on 8 vCPUs (AMD EPYC).", "r²SCAN+rVV10 climbing elastic band in our DFT code, with a search for lower electronic states at its top, 2 runs (47 atoms): 654 to 1,387 s each on 16 vCPUs (AMD EPYC, Intel Xeon).", "single points in our DFT code, with searches for lower electronic states, by r²SCAN+rVV10, rev-vdW-DF2, RPBE, 4 runs (1 to 47 atoms): 107 to 787 s each on 16 vCPUs (AMD EPYC, Intel Xeon).", "HSE06+rVV10 single point in our DFT code, started from r²SCAN+rVV10's, with searches for lower electronic states, 4 runs (1 to 47 atoms): 30 to 56 s each on one H200.", "single points in our DFT code, with searches for lower electronic states, by r²SCAN+rVV10 (46 atoms): 207 s on 16 vCPUs (AMD EPYC).", "r²SCAN+rVV10 relaxation of the solid metal in our DFT code (1 atoms): 8 s on 8 vCPUs (AMD EPYC)."]}